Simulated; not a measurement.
{"formula": "Eu2Co2O2SeS", "space_group": "P3m1", "property": "electric field gradients and quadrupole couplings", "method": {"name": "r²SCAN", "program": "dft", "known_error": "In our tests on 74 crystals, none a known magnet or with a U, 83 quadrupole couplings lay typically 10% from the measured ones, but small ones can be far off, and in four salts with nearly degenerate d orbitals Fe's Mössbauer splittings were mostly 1.6 to 3 times too large."}, "notes": ["The gradients are for atoms at rest. Vzz is the tensor's principal value of largest size. A coupling is the size of eQVzz/h, for the isotope's tabulated quadrupole moment Q (Stone, IAEA, INDC(NDS)-0833, 2021). A site's number counts its element's sites in the structure's order.", "Spin–orbit coupling is left out, which can move the gradients at and beside Eu. In our tests it moved some heavy elements' by next to nothing, and Bi's in Bi₂Se₃ by over half.", "The gradients are those of the magnetic state, whose order, uneven filling of the orbitals or slight distortion can give a site a gradient or an asymmetry that the structure's symmetry forbids. Where it makes a site's atoms differ, the largest is given. An NQR line leaves out the hyperfine field of that order, which would split it.", "The remaining notes are on the crystal's structure and ground state.", "r²SCAN can make the volume of a compound of divalent Eu 5% too small.", "r²SCAN can give a metal moments that are too large, or that the real one lacks, and can choose the wrong order.", "r²SCAN puts the magnetic metals Cr, Fe and Co too low in energy beside many of their compounds, so this crystal's energy above the hull may be too high."], "caution": "Some of these results are doubtful; see the notes after them.", "values": {"sites": {"Eu1": {"Vzz_1e21_V_per_m2": null}, "Eu2": {"Vzz_1e21_V_per_m2": null}, "Co1": {"Vzz_1e21_V_per_m2": 1.27, "asymmetry": 0.0, "Vzz_axis": "along c (towards a neighbouring O)", "isotope": "59Co", "quadrupole_coupling_size_MHz": 12.9, "highest_NQR_line_MHz": 2.77}, "Co2": {"Vzz_1e21_V_per_m2": 2.19, "asymmetry": 0.0, "Vzz_axis": "along c (towards a neighbouring O)", "isotope": "59Co", "quadrupole_coupling_size_MHz": 22.3, "highest_NQR_line_MHz": 4.78}, "O1": {"Vzz_1e21_V_per_m2": 3.14, "asymmetry": 0.0, "isotope": "17O", "quadrupole_coupling_size_MHz": 1.94, "highest_NQR_line_MHz": 0.583}, "O2": {"Vzz_1e21_V_per_m2": 3.25, "asymmetry": 0.0, "isotope": "17O", "quadrupole_coupling_size_MHz": 2.01, "highest_NQR_line_MHz": 0.604}, "Se": {"Vzz_1e21_V_per_m2": -0.59, "asymmetry": 0.0}, "S": {"Vzz_1e21_V_per_m2": -2.71, "asymmetry": 0.0, "isotope": "33S", "quadrupole_coupling_size_MHz": 4.55, "highest_NQR_line_MHz": 2.27}}}, "structure": {"cell": {"a": 3.908, "c": 10.864}, "sites": [["Eu", "1a", 0, 0, 0], ["Eu", "1b", "1/3", "2/3", 0.4848], ["Co", "1c", "2/3", "1/3", 0.2534], ["Co", "1c", "2/3", "1/3", 0.7668], ["O", "1c", "2/3", "1/3", 0.4265], ["O", "1c", "2/3", "1/3", 0.939], ["Se", "1a", 0, 0, 0.6869], ["S", "1b", "1/3", "2/3", 0.1896]], "relaxed_in": "r²SCAN", "starting_structure": "a calculated one from the Open Quantum Materials Database"}, "ground_state": {"method": "r²SCAN", "program": "dft", "energy_above_hull_meV_per_atom": 7, "magnetic_order": "ferrimagnetic"}, "notes_on_the_results": {"notes": ["In 10²¹ V/m², Vzz comes out as +17.9 (asymmetry 0.00) at Eu1 and +17.9 (asymmetry 0.00) at Eu2. That isn't given as a value, since the f shell isn't half full, and this calculation can't be relied on for which of its orbitals are filled.", "By Löwdin's projections, Co1's d orbitals hold 7.53 electrons, and dxy + dx²−y² − (dxz + dyz)/2 − dz² is +0.24, with z along the axis of Vzz; Co2's d orbitals hold 7.55 electrons, and dxy + dx²−y² − (dxz + dyz)/2 − dz² is +0.30, with z along the axis of Vzz. These counts move charge from anions to cations, so they compare only between sites with like neighbours, and to about 0.03 electron. A positive imbalance makes Vzz more positive, but uneven p orbitals, which aren't counted, often outweigh it.", "At O1, O2, Se and S, a coarser mesh of k-points may change the gradient by up to a quarter, or by 0.04 × 10²¹ V/m² where it is small.", "The remaining notes are on the crystal's structure and ground state.", "r²SCAN puts europium's filled 4f states too high, which often closes a gap, and then makes its magnetic order unreliable. In that functional the crystal's electrons nearly fill whole bands, so the real one may well be a semiconductor."]}, "run_times": {"this_property": ["r²SCAN single point with electric field gradients, 2 runs (8 atoms, spin-polarised): 2.3 min (1,536 k-points) and 4.0 min (3,087 k-points) on 16 vCPUs (Intel Xeon).", "r²SCAN single point (8 atoms, 845 k-points, spin-polarised): 91 s on 16 vCPUs (Intel Xeon).", "Together these used 2.1 vCPU-hours."]}}